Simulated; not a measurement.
{"material": "amorphous ZrO₂", "defect": "interstitial Na", "method": "These results are calculated by density functional theory, in the hybrid HSE06 unless a key names another functional. The film is modelled by 6 periodic cells, with no surface, which were chosen from 12 for a low energy and a wide gap. First the learned potential PET-MAD-S 1.6 quenched them from the melt at about 70 K/ps, with springs to keep hot anions from pairing. r²SCAN then aged each by keeping whichever of over 100 local disturbances lowered it, and r²SCAN+rVV10 relaxed it to zero stress. Plain r²SCAN then relaxed its atoms once more. Each site is a random hollow of a cell. The film only relaxes about the defect, and isn't melted or annealed with it, so an impurity that was there during growth may be bonded otherwise. The search can move the defect by a bond or more, and to another place at each charge. Our plane-wave PAW DFT code relaxed each charge at fixed volume and spin, first in r²SCAN (500 eV) from distorted starts and from the neighbouring charges' structures, and then in HSE06 (450 eV) from the best of those, at Γ. Spin–orbit coupling and zero-point motion are left out. Charged cells have Kumagai and Oba's correction, and vertical levels that of Gake et al., both in our own code, with the film's dielectric constants from perturbation theory in r²SCAN, at Γ in one to three of its cells.", "known_error": "In our tests, mostly on vacancies, H and main-group guests in oxides and nitrides, a site's thermodynamic level in HSE06 moved by 0.05 eV in VASP at the same structures (root mean square), by 0.2 in a cell four times as large, and by 0.2 with 60% more starts, which moved a mean of six sites by 0.1. Most hardly moved, and a few by 1 eV or more. Those starts moved HSE06's vertical levels by 0.4 eV, and formation energies in both HSE06 and r²SCAN by 0.2, apart from two sites in Si₃N₄. Where we compared them, HSE06's gaps of such cells lay from about 1.5 eV under measured ones (SiO₂ and AlN) to about 1 over (Nb₂O₅), so whether a level near an edge is in a real film's gap isn't settled.", "check_against_measurements": "In HSE06, eleven vertical levels in amorphous oxides were 0.9 eV from measured absorption, photoemission and detrapping energies (root mean square), which misses our bar of 0.6, though an absorption also has the attraction that these leave out. The error in a change was 1.2 eV, against 2.1 for predicting none. HSE06's thermodynamic levels in two silicate glasses failed against redox potentials in melts: under 80% of pairs were in order, and changes were worse than predicting none. A melt compensates each charge and these cells don't, and the errors follow the defect's charge, by about 1 eV for each unit.", "definitions": "A level is the Fermi level at which two relaxed charges are equal in energy, whatever barrier lies between them. A vertical level keeps the atoms of its first charge, and has no attraction between electron and hole. Each method's edges are its own highest filled and lowest empty levels of the same cell with nothing added. They can be tail states, and they and the film's own traps can lie on the miscoordinated atoms that a fast quench leaves. U is the level at which a charge gains an electron less that at which it loses one. It is given only at sites where every carrier is on or beside the defect, and the spin on the Na changes in both steps with no bond between anions made or broken, so its mean needn't be the difference of the mean levels. A carrier counts as spread if under about half of it lies in a sphere of 15 atoms' volume. So small a cell can't hold a shallow, hydrogen-like state. A state with no unpaired electron is spin-restricted. Each method has its own state of each charge, which is the lowest that it found, except that one with a spread carrier has to be 0.7 eV lower to count, and one with a carrier trapped elsewhere 0.5 eV. Charges that weren't tried can be lower, as the film itself can trap further carriers. A bond is any contact within 0.45 Å of the covalent radii's sum that no third atom bridges at over 80°. Formation energies have the Fermi level at the method's own valence edge, and exchange atoms with bcc Na. They leave out what the glass itself gained, where undoing the defect shows a gain. If the Na held all the change, its formal valence would be the charge. An atom's spin or share is that in its Voronoi cell.", "charges_tried": ["+1", "0"], "site": "6 of 6", "place_angstrom": [10.02, 0.48, 2.06], "the_host_cells_atoms_by_number_of_bonds_in_r2scan": {"O": {"2": 3, "3": 46, "4": 23}, "Zr": {"5": 1, "6": 15, "7": 19, "8": 1}}, "structure_before_relaxing_made_from_the_r2scan_host": {"lattice_angstrom": [[10.994, 0.081, 0.074], [0.081, 10.905, 0.126], [0.074, 0.126, 11.398]], "positions_angstrom": {"O1": [4.86, 6.27, 2.72], "O2": [1.33, 9.78, 9.16], "O3": [1.56, 4.63, 2.19], "O4": [8.63, 9.08, 5.44], "O5": [1.15, 8.59, 0.86], "O6": [3.17, 3.55, 7.18], "O7": [1.29, 1.63, 1.76], "O8": [3.25, 0.79, 4.55], "O9": [8.78, 1.88, 11.35], "O10": [1.94, 6.89, 8.3], "O11": [4.23, 0.2, 7.14], "O12": [4.74, 4.0, 4.58], "O13": [1.36, 8.25, 5.72], "O14": [10.68, 7.02, 3.38], "O15": [9.12, 9.49, 0.29], "O16": [6.85, 5.17, 5.95], "O17": [9.93, 2.84, 2.06], "O18": [4.96, 5.86, 8.53], "O19": [7.55, 9.6, 9.31], "O20": [2.74, 5.62, 5.71], "O21": [7.05, 10.8, 6.62], "O22": [7.15, 7.21, 10.56], "O23": [6.08, 8.7, 4.34], "O24": [2.41, 1.27, 8.63], "O25": [8.53, 10.79, 3.04], "O26": [8.61, 3.41, 7.22], "O27": [5.68, 0.13, 3.44], "O28": [7.58, 5.42, 1.07], "O29": [0.25, 1.06, 4.26], "O30": [7.29, 3.99, 10.38], "O31": [9.87, 10.48, 9.27], "O32": [3.7, 9.11, 5.3], "O33": [3.99, 8.4, 8.26], "O34": [10.1, 6.32, 1.08], "O35": [4.88, 6.81, 5.82], "O36": [9.74, 4.17, 11.08], "O37": [2.22, 6.03, 0.09], "O38": [5.79, 3.35, 7.77], "O39": [5.4, 1.76, 5.48], "O40": [8.26, 4.4, 3.23], "O41": [3.13, 10.69, 11.05], "O42": [10.56, 3.95, 4.82], "O43": [4.65, 7.76, 10.76], "O44": [3.84, 3.52, 2.21], "O45": [0.65, 4.57, 8.17], "O46": [1.56, 3.14, 10.99], "O47": [7.77, 1.54, 8.84], "O48": [0.28, 0.12, 0.01], "O49": [0.97, 2.34, 6.91], "O50": [8.19, 2.13, 5.07], "O51": [9.76, 0.25, 6.69], "O52": [10.43, 7.45, 10.1], "O53": [6.68, 10.76, 0.66], "O54": [9.17, 5.47, 8.89], "O55": [4.88, 5.27, 11.4], "O56": [10.93, 6.08, 6.26], "O57": [7.51, 7.74, 2.2], "O58": [3.2, 4.48, 9.71], "O59": [2.13, 3.36, 4.54], "O60": [9.99, 8.19, 7.39], "O61": [2.49, 6.91, 3.2], "O62": [8.65, 6.5, 4.8], "O63": [4.62, 2.54, 10.69], "O64": [10.85, 9.64, 4.29], "O65": [10.77, 2.22, 9.39], "O66": [2.59, 9.57, 2.97], "O67": [6.43, 2.47, 2.07], "O68": [5.2, 10.3, 9.78], "O69": [3.85, 0.82, 1.68], "O70": [1.78, 10.8, 6.7], "O71": [5.13, 8.7, 1.71], "O72": [6.96, 8.06, 7.41], "Zr73": [1.81, 3.17, 8.94], "Zr74": [4.86, 4.76, 6.45], "Zr75": [8.81, 6.31, 2.68], "Zr76": [0.59, 2.77, 3.28], "Zr77": [10.78, 2.15, 0.3], "Zr78": [8.27, 11.0, 10.63], "Zr79": [2.06, 10.68, 1.35], "Zr80": [8.59, 9.63, 7.56], "Zr81": [4.85, 0.69, 11.36], "Zr82": [5.99, 8.37, 9.26], "Zr83": [1.09, 4.3, 6.12], "Zr84": [8.92, 3.3, 9.26], "Zr85": [1.01, 6.73, 1.73], "Zr86": [5.31, 10.55, 5.5], "Zr87": [2.97, 1.64, 6.38], "Zr88": [1.74, 10.13, 4.79], "Zr89": [10.83, 6.56, 8.28], "Zr90": [9.38, 0.24, 4.6], "Zr91": [4.16, 8.17, 3.35], "Zr92": [8.58, 4.17, 5.24], "Zr93": [4.9, 2.08, 3.3], "Zr94": [6.91, 7.29, 5.61], "Zr95": [7.09, 1.93, 6.89], "Zr96": [8.93, 6.11, 10.81], "Zr97": [6.99, 9.75, 2.47], "Zr98": [0.28, 0.51, 7.99], "Zr99": [10.95, 9.33, 10.79], "Zr100": [10.35, 7.87, 5.25], "Zr101": [8.01, 3.36, 1.32], "Zr102": [3.33, 10.3, 8.94], "Zr103": [2.94, 4.11, 0.49], "Zr104": [3.01, 7.53, 6.56], "Zr105": [3.26, 4.99, 3.58], "Zr106": [5.44, 4.09, 9.67], "Zr107": [3.37, 6.56, 9.74], "Zr108": [5.81, 6.78, 0.9], "Na109": [10.02, 0.48, 2.06]}}, "gap_in_hse06_ev": 5.24, "gap_in_r2scan_ev": 4.07, "levels": [{"charges": "+1/0", "above_valence_edge_in_hse06_ev": 4.5, "below_conduction_edge_in_hse06_ev": 0.74, "above_valence_edge_in_r2scan_ev": 3.61, "notes_on_hse06": ["Here a carrier lies mainly on the film's atoms beyond the defect's first neighbours at charge 0, in a trap that the film has anyway or that the defect made."]}], "states_in_hse06": [{"charge": "+1", "unpaired_electrons": 0, "lowest_of_the_charges_tried_at_fermi_levels": "below 4.50 eV", "formation_energy_in_r2scan_ev": -4.24, "correction_included_in_hse06_ev": 0.2, "bonds_of_the_added_Na": "O at 2.23, O at 2.23, O at 2.26, O at 2.42, O at 2.46 Å", "unpaired_electrons_tried_in_either_method": [0], "starts": {"HSE06": 1, "r²SCAN": 7}, "largest_force_ev_per_angstrom": 0.036, "relaxed_positions_of_atoms_that_moved_over_0.15_angstrom": {"O4": [8.54, 8.9, 5.52], "O14": [10.6, 7.22, 3.31], "O25": [8.52, 10.64, 3.15], "Zr90": [9.36, 0.4, 4.66], "Na109": [10.09, -1.5, 2.15]}}, {"charge": "0", "unpaired_electrons": 1, "carriers": "some trapped elsewhere in the film", "lowest_of_the_charges_tried_at_fermi_levels": "above 4.50 eV", "formation_energy_in_r2scan_ev": -0.63, "bonds_of_the_added_Na": "O at 2.23, O at 2.24, O at 2.25, O at 2.42, O at 2.46 Å", "atoms_with_most_spin": [{"atom": "Zr74", "spin": 0.33, "from_the_added_atom_angstrom": 8.2, "bonds": "O at 2.10, O at 2.13, O at 2.16, O at 2.19, O at 2.21, O at 2.44, O at 2.49 Å"}, {"atom": "Zr104", "spin": 0.26, "from_the_added_atom_angstrom": 6.1, "bonds": "O at 2.04, O at 2.12, O at 2.13, O at 2.16, O at 2.17, O at 2.18 Å"}], "unpaired_electrons_tried_in_either_method": [1], "starts": {"HSE06": 2, "r²SCAN": 15}, "largest_force_ev_per_angstrom": 0.036, "relaxed_positions_of_atoms_that_moved_over_0.15_angstrom": {"O4": [8.55, 8.94, 5.5], "O14": [10.62, 7.2, 3.3], "O18": [5.18, 5.93, 8.71], "O20": [2.66, 5.62, 5.59], "O25": [8.53, 10.65, 3.13], "Zr90": [9.33, 0.39, 4.66], "Na109": [10.08, -1.52, 2.14]}}]}